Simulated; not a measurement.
{"formula": "Cu2ScS3", "space_group": "Cmmm", "property": "relaxed structure and formation energy", "method": {"name": "r²SCAN", "program": "dft", "known_error": "On compounds other than oxides and halides in our tests, it missed measured formation enthalpies by 0.06 eV per atom and volumes by 1.6% on average. Its competing phases and elements may have used any of our builds. Put on one zero, their energies agreed within 0.13 meV per atom in nine of ten, but about one magnetic run in fifty ended in another state."}, "notes": ["A learned potential took the relaxation's first steps, and DFT finished it. No distortion of lower symmetry was looked for, except any that an order of spins or orbitals brings, so the crystal may be unstable against one.", "The hull is built from a list of measured and predicted phases of these elements, in the same method. Most of those were relaxed by a learned potential and then loosely by DFT, which in a few left the potential's cell as it was.", "In our tests the cohesive energies of 22 transition metals missed by 0.4 eV per atom on average, and a compound carries its elements' errors in proportion.", "The states at the Fermi level are averaged over about 0.1 eV.", "A label such as S1 counts that element's sites, in the structure's order.", "The formation energy is relative to fcc Cu, hcp Sc (ferromagnetic in r²SCAN, unlike the real metal; the moments lower that metal by about 40 meV per Sc atom) and orthorhombic S₈.", "Our list of phases has no other structure of this formula, so none was compared."], "values": {"formation_energy_eV_per_atom": -0.989, "energy_above_hull_meV_per_atom": 104, "cohesive_energy_eV_per_atom": 4.44, "band_gap_eV": 0.0, "states_at_fermi_level_per_eV_per_atom": 0.41, "unenhanced_sommerfeld_coefficient_mJ_per_K2_per_mol_of_atoms": 0.96, "density_g_per_cm3": 4.21, "volume_Å3_per_atom": 17.63, "magnetic_order": "none", "dimensions_of_bonding": 3, "is_polar": false, "nearest_neighbours_Å": {"Cu–S": 2.29, "Sc–S": 2.53}, "neighbours": {"Cu": "5 S (1 at 2.29, 2 at 2.42 and 2 at 2.54 Å) [distorted CuS₅ trigonal bipyramid]", "Sc": "6 S (2 at 2.53 and 4 at 2.56 Å) [ScS₆ octahedron, angles 84 to 96°]", "S1": "4 Cu at 2.42 Å and 2 Sc at 2.53 Å", "S2": "3 Cu (1 at 2.29 and 2 at 2.54 Å) and 2 Sc at 2.56 Å"}, "shortest_distances_of_other_pairs_Å": {"Cu–Cu": 2.98, "Cu–Sc": 3.5, "Sc–Sc": 3.8}, "lowest_mixture_of_other_formulas": [{"formula": "CuScS2", "space_group": "P3m1", "share_of_atoms": 0.667, "formation_energy_eV_per_atom": -1.493, "structure_is_from": "the Materials Project"}, {"formula": "CuS", "space_group": "R-3m", "share_of_atoms": 0.333, "formation_energy_eV_per_atom": -0.293, "structure_is_from": "our own calculations"}], "energy_above_that_mixture_meV_per_atom": 104}, "structure": {"cell": {"a": 5.061, "b": 10.991, "c": 3.803}, "sites": [["Cu", "4i", 0, 0.1355, 0], ["Sc", "2c", 0.5, 0, 0.5], ["S", "2d", 0, 0, 0.5], ["S", "4i", 0, 0.3437, 0]], "relaxed_in": "r²SCAN", "before_relaxation": {"source": "a calculated one from the Alexandria database", "space_group": "Cmmm", "cell": {"a": 5.083, "b": 10.954, "c": 3.851}, "sites": [["Cu", "4i", 0, 0.1341, 0], ["Sc", "2c", 0.5, 0, 0.5], ["S", "2d", 0, 0, 0.5], ["S", "4i", 0, 0.3442, 0]]}}, "notes_on_the_results": {"notes": ["Through its 5 S, Cu shares edges with 3 Cu and 4 Sc, and corners with 6 Cu (Cu–S–Cu 104 to 180°) and 2 Sc. Through its 6 S, Sc shares edges with 8 Cu and 2 Sc, and corners with 4 Cu and 2 Sc (Sc–S–Sc 180°).", "The CuS in the mixture lies 8 meV per atom below a measured form, which is in space group P6_3/mmc (COD 9009723).", "No lower state came from starting with parallel or opposed spins."]}, "run_times": {"relaxation_and_ground_state": ["The learned potential PET-MAD, first guess at the structure, which DFT may not use (6 atoms): 8 s on 4 vCPUs (AMD EPYC).", "r²SCAN single point, 13 runs: from 6 s (6 atoms, 360 k-points, light settings) to 35 s (12 atoms, 168 k-points, spin-polarised, light settings) on 4 vCPUs (Intel Xeon), summing to 3.6 min.", "r²SCAN single point (12 atoms, 192 k-points, spin-polarised, light settings): 10 s on 16 vCPUs (Intel Xeon).", "r²SCAN relaxation (6 atoms, 384 k-points, 5 steps): 22 s on 4 vCPUs (Intel Xeon).", "r²SCAN relaxation (6 atoms, 880 k-points, 5 steps): 14 s on 16 vCPUs (Intel Xeon).", "r²SCAN single point with band energies (6 atoms, 400 k-points, bands at 351 k-points): 7 s on 16 vCPUs (Intel Xeon).", "Together these used 25 vCPU-minutes."]}}